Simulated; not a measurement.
{"formula": "AgAuTeS3", "space_group": "P2_1/m", "property": "plasma frequency and Fermi velocity", "method": {"name": "r²SCAN", "program": "The DFT code and BoltzTraP2 26.3.1", "known_error": "In our tests on 28 metals, its plasma frequencies missed the measured ones by 13% in the median and were mostly too high, most of all in the magnets Fe and FeSn, at 1.7 and 2.6 times the measured."}, "notes": ["The remaining notes are on the crystal's structure and ground state.", "The ground state's two gaps alone don't show whether spin–orbit coupling has inverted the bands.", "r²SCAN puts Cu's and Ag's filled d levels too high, so such a compound's gap is typically 0.6 to 1.1 eV too narrow, and can close."], "caution": "Some of these results are doubtful; see the notes after them.", "structure": {"cell": {"a": 4.466, "b": 7.578, "c": 8.287, "beta": 91.45}, "sites": [["Ag", "2e", 0.4898, 0.25, 0.6587], ["Au", "2a", 0, 0, 0], ["Te", "2e", 0.4426, 0.25, 0.3301], ["S", "2e", 0.2968, 0.25, 0.9411], ["S", "4f", 0.0979, 0.0067, 0.2849]], "relaxed_in": "r²SCAN", "starting_structure": "a calculated one, made by putting other elements into a structure from the Materials Project or the Crystallography Open Database and relaxing it with the learned potential PET-OMat"}, "values": {"plasma_frequency_eV": null, "rms_fermi_velocity_1e5_m_per_s": null, "resistivity_times_mean_free_path_1e-16_ohm_m2": null}, "ground_state": {"method": "r²SCAN", "program": "dft", "energy_above_hull_meV_per_atom": 18, "magnetic_order": "none"}, "notes_on_the_results": {"notes": ["BoltzTraP2 interpolated the bands from 595 irreducible k-points. The sums over the Fermi surface are at 300 K, without spin–orbit coupling. The plasma frequency is Drude's, unscreened. All electrons are taken to have one mean free path λ, which isn't calculated. Correlations that make electrons heavier are left out. The figures below failed a check, so they are only a guide, and aren't given as values.", "The plasma frequency is 0.17 eV at 2° from [10−1], 0.16 at 26° from the normal to the bc plane and 0.14 along b, with a root mean square of 0.16. The root-mean-square velocity is 1.71 × 10⁵ m/s. On their own k-mesh, these sums have 0.008 states per eV and atom at the Fermi level.", "The resistivity times λ is 3100 × 10⁻¹⁶ Ω m² at 16° from [10−1] and 4000 across that direction, with a harmonic mean of 3700. A product of over 999 isn't given as a value, since it is only rough, and the k-mesh's noise can make it far too low.", "With under 0.02 states per eV and atom at the Fermi level the sums are unsure, since the k-meshes may miss or misjudge such small pockets of carriers. The valence and conduction bands overlap by next to nothing, if at all, so the number of carriers depends strongly on the temperature.", "A plasma frequency under 0.2 eV may be mostly the k-mesh's noise."]}, "run_times": {"this_property": ["r²SCAN single point with band energies, 5 runs (12 atoms, 168 k-points): from 11 s (bands at 84 k-points) to 29 s (bands at 595 k-points) on 16 vCPUs (AMD EPYC), summing to 97 s.", "BoltzTraP2, band interpolation and Boltzmann transport, 3 runs (12 atoms): from 3 s (2 bands, 84 irreducible k-points) to 5 s (4 bands, 595 irreducible k-points) on 4 vCPUs (AMD EPYC), summing to 11 s.", "Together these used 27 vCPU-minutes."]}}